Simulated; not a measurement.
{"formula": "MgCdTeSe", "space_group": "I2_12_12_1", "property": "refractive index and optical absorption", "method": {"name": "r²SCAN+rVV10 by independent particles, moved to HSE06's gap, without excitons, local fields, phonons or spin–orbit coupling", "program": "dft", "known_error": "In our tests on 54 crystals with direct gaps over 1.2 eV, it missed the refractive index measured below the gap by 3% on average, while Abbe numbers were about a quarter too high, and absorption near the edge was often only half the measured."}, "notes": ["If p, d or f levels of Te form a band edge, spin–orbit coupling mixes them, which can shrink the spread between polarisations.", "The onsets share the error of HSE06's gap. In our tests on 150 semiconductors to which it gave 1 to 4 eV, HSE06 missed the measured gap by 0.3 eV on average, and was up to about 1 eV too narrow in ionic ones.", "The remaining notes are on the crystal's structure and ground state.", "The gap in r²SCAN+rVV10 is typically 20 to 30% too narrow, by our tests.", "With spin–orbit coupling a gap in r²SCAN+rVV10 is usually too narrow, so it needn't be nearer the real one than the gap without."], "caution": "Some of these results are doubtful; see the notes after them.", "structure": {"cell": {"a": 6.252, "b": 6.256, "c": 12.446}, "sites": [["Mg", "4c", 0, 0.25, 0.1389], ["Cd", "4c", 0, 0.25, 0.631], ["Te", "4b", 0.25, 0.0126, 0], ["Se", "4a", 0.757, 0, 0.25]], "relaxed_in": "r²SCAN+rVV10", "starting_structure": "a calculated one from the Open Quantum Materials Database"}, "values": {"refractive_index_at_long_wavelengths": 2.38, "electronic_permittivity": 5.65, "refractive_index_at_589_nm": 2.6, "refractive_index_at_589_nm_by_polarisation": {"along a": 2.6, "along b": 2.6, "along c": 2.59}, "birefringence_at_long_wavelengths": 0.002, "birefringence_at_589_nm": 0.005, "abbe_number": null, "onset_of_direct_absorption_at_1_per_μm_eV": 2.25, "onset_above_band_gap_eV": 0.07, "onset_of_direct_absorption_at_10_per_μm_eV": 3.56, "direct_absorption_at_589_nm_per_μm": 0, "efficiency_of_an_ideal_solar_cell_0.5_μm_thick_by_direct_absorption_percent": 16.8}, "ground_state": {"method": "r²SCAN+rVV10", "program": "dft", "energy_above_hull_meV_per_atom": 83, "magnetic_order": "none"}, "notes_on_the_results": {"notes": ["Every transition is moved up by 0.39 eV, which makes the least direct gap 2.18 eV, as in HSE06. That is also its band gap.", "The transition across r²SCAN+rVV10's least direct gap, at Γ, is allowed: its Kane energy 2|p|²/m is 4.70 eV, as a mean over polarisations (7.1 along a, 6.9 along b and 0.00 along c). That is summed over the 2 transitions within about 0.03 eV of the lowest. Another strong transition lies only 0.12 eV higher, and isn't counted.", "Some polarisation reaches 1 per μm at 2.22 eV, and at 2.32 eV all of them do, a spread of 0.11 eV. By axis, it is first reached at 2.22 eV along a, 2.23 eV along b and 2.32 eV along c.", "Up to 9 eV, the mean ε₂, smoothed, has peaks of 11 at 5.5 eV and 8.2 at 7.2 eV.", "The mean index rises by 0.1587 from 656 to 486 nm, for an Abbe number of 10.1, which doesn't count, since the crystal absorbs at or near those wavelengths.", "Sunlight (AM1.5G) offers 10.9 mA/cm² above the band gap of 2.18 eV, of which a film 500 nm thick on a mirror, with no reflection at its front, absorbs 9.7. With only the radiative loss of a perfect absorber with that gap, a film's efficiency would be 16.8%.", "Spin–orbit coupling, which is left out, narrows the least direct gap by 0.24 eV, and may move the onsets by as much. The absorption at 589 nm could then be much stronger."]}, "run_times": {"this_property": ["HSE06 single point with band energies (8 atoms, 48 k-points, bands at 2 k-points): 28 s on 16 vCPUs (AMD EPYC).", "r²SCAN+rVV10 single point with independent-particle optics, 2 runs (8 atoms, 75 k-points): 50 s (1 k-point for the optics, 16 empty bands) and 4.4 min (43 empty bands) on 4 vCPUs (AMD EPYC).", "Together these used 28 vCPU-minutes."]}}